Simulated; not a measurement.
{"material": "Mo(110) on TaN-ended TaN(0001) (ε-TaN structure)", "family": "metal films on conducting carbides and nitrides", "design": {"metal": "Mo(110)", "substrate": "epsilon-TaN(0001):TaN"}, "interface": "Mo(110) on TaN-ended TaN(0001) (ε-TaN structure)", "metal_structure": "bcc", "model": "A clean film on a clean face, at 0 K. It is strained to a common cell with at least six of its atoms to a layer, and never to a smaller one or a multiple of that, even where the two lattices match, so it usually meets the face at many different sites. The work of adhesion is the work to part them, or twice the metal's surface energy if that is less. The contact angle follows from it by the Young–Dupré equation.", "method": "r²SCAN+rVV10 with PAW at 450 eV, in the DFT code. The learned potential PET-MAD searched for the face's reconstruction and the film's placing, and DFT relaxed the lowest that it found, with the ceramic's lower half held and the film's outer layers rigid. There is no dipole correction. Each material's crystal and surface energy, and an insulator's band edges, were calculated once beforehand, and aren't among this design's timed runs.", "check_against_measurements": {"summary": "The work of adhesion was compared with published wetting, mostly read at second hand (Samsonov 1980, Xiao 1996, Nicholas 1998, Frage 2002, and others). Nearly all is of liquid drops, whose works were divided by 0.78, the median ratio of the liquids' measured tensions to the calculated surface energies. Only six pairs on these crystals were scored, too few for a verdict. Changes between Ag, Cu, Co and Ni on TiN were 0.89 J/m² off, against 1.68 for predicting none. The one change of substrate was 2.7 J/m² off, against a single doubtful angle for Co on ZrN, so the least change is supported only for a change of metal. On TiN and TiC, Ag, Cu, Co and Sn came out 0.5 to 1.2 J/m² too high. Pairs that reacted in the laboratory or were disputed were left out, though some are allowed here, such as Co on TiC. The angle was not scored, and the height is unchecked. Those six are all on the rock salt structure. Two that were found later, Cu on Mo₂C and Ag on Ti₂SnC, were missed by 0.1 and 0.2 J/m². The second was calculated to wet fully, so its value is just twice silver's surface energy. The other structures are unchecked, as are films of Sb, Bi and compounds.", "properties": {"work of adhesion": {"bar": "missed, with an error in a change of 1.30 J/m² where at most 0.45 was allowed, on 4 independent changes where 8 were needed", "least_change_taken_as_resolved": "1.5 J/m²"}}}, "warnings": ["This face's ending names its highest atoms, or an ionic crystal's highest cation, which needn't make up its whole outer plane."], "work_of_adhesion_J_per_m2": 3.88, "work_to_part_J_per_m2": 3.88, "work_to_part_before_sides_relax_J_per_m2": 4.75, "work_to_part_by_PET_MAD_J_per_m2": 3.21, "given_back_as_sides_relax_J_per_m2": {"film": 0.22, "ceramic": 0.64}, "contact_angle_degrees": 81, "metal_surface_energy_J_per_m2": 3.37, "ceramic_surface_energy_mean_of_both_faces_J_per_m2": 3.96, "first_layer_above_highest_ceramic_atom_angstrom": 1.91, "first_layer_to_nearest_ceramic_atom": {"Mo–Ta": {"least_angstrom": 2.58, "mean_angstrom": 2.89, "film_atoms": 10, "film_atoms_near_the_least": 6, "near_means_within_angstrom": 0.35}, "Mo–N": {"least_angstrom": 2.05, "mean_angstrom": 2.18, "film_atoms": 10, "film_atoms_near_the_least": 10, "near_means_within_angstrom": 0.35}}, "in_the_top_angstrom_of_a_cell_of_the_bare_face": "1 Ta and 3 N", "area_angstrom2": 70.0, "film_principal_strains": [0.0108, -0.0096], "angle_as_laid_between_film_shortest_in_plane_bond_and_face_shortest_repeat_degrees": 19.1, "k_mesh": [5, 2, 1], "crystals": ["TaN is indexed in P-62m, with a = 5.189 Å, c = 2.904 Å, as DFT relaxed it. It started from the Crystallography Open Database's entry 2106407, which PET-MAD relaxed first."], "structure_relaxed_by_PET_MAD": {"cell_angstrom": [[5.189, 0.0, 0.0], [-2.594, 13.481, 0.0], [0.0, 0.0, 26.904]], "elements": ["Ta", "Ta", "Ta", "N", "N", "N", "N", "N", "N", "N", "N", "N", "Ta", "Ta", "Ta", "Ta", "Ta", "Ta", "Ta", "Ta", "Ta", "N", "N", "N", "N", "N", "N", "N", "N", "N", "Ta", "Ta", "Ta", "Ta", "Ta", "Ta", "Ta", "Ta", "Ta", "N", "N", "N", "N", "N", "N", "N", "N", "N", "Ta", "Ta", "Ta", "Ta", "Ta", "Ta", "Mo", "Mo", "Mo", "Mo", "Mo", "Mo", "Mo", "Mo", "Mo", "Mo", "Mo", "Mo", "Mo", "Mo", "Mo", "Mo", "Mo", "Mo", "Mo", "Mo", "Mo", "Mo", "Mo", "Mo", "Mo", "Mo", "Mo", "Mo", "Mo", "Mo", "Mo", "Mo", "Mo", "Mo", "Mo", "Mo", "Mo", "Mo", "Mo", "Mo"], "positions_angstrom": [[-0.053, 8.882, 12.561], [5.231, 0.016, 12.532], [2.598, 4.568, 12.529], [1.964, 8.979, 12.836], [2.02, 0.027, 12.636], [-0.614, 4.472, 12.649], [1.511, 6.236, 12.663], [-0.962, 10.651, 12.8], [4.259, 1.723, 12.645], [-1.095, 7.173, 12.634], [1.613, 11.775, 12.858], [1.67, 2.836, 12.648], [-0.038, 5.985, 11.295], [2.581, 10.478, 11.408], [2.638, 1.514, 11.31], [2.533, 7.502, 11.324], [0.016, 11.965, 11.373], [0.034, 3.009, 11.312], [-0.011, 8.987, 9.777], [0.011, -0.018, 9.759], [2.593, 4.51, 9.726], [2.014, 9.007, 9.824], [2.042, -0.006, 9.822], [-0.57, 4.486, 9.793], [1.562, 6.257, 9.795], [-1.017, 10.74, 9.85], [4.199, 1.748, 9.803], [-1.041, 7.235, 9.798], [1.582, 11.717, 9.842], [1.602, 2.748, 9.799], [-0.0, 5.992, 8.369], [2.594, 10.486, 8.369], [2.594, 1.498, 8.369], [2.594, 7.49, 8.369], [-0.0, 11.984, 8.369], [0.0, 2.996, 8.369], [-0.0, 8.988, 6.877], [-0.0, 0.001, 6.877], [2.594, 4.494, 6.877], [2.028, 8.988, 6.921], [2.028, 0.001, 6.921], [-0.566, 4.495, 6.921], [1.58, 6.251, 6.923], [-1.014, 10.745, 6.923], [4.174, 1.757, 6.923], [-1.015, 7.231, 6.92], [1.58, 11.725, 6.92], [1.58, 2.737, 6.92], [0.0, 5.993, 5.5], [2.595, 10.487, 5.5], [2.595, 1.499, 5.5], [2.592, 7.49, 5.5], [-0.002, 11.984, 5.5], [-0.002, 2.997, 5.5], [1.986, 15.257, 14.733], [4.823, 13.894, 14.664], [1.633, 17.925, 14.759], [4.373, 16.545, 14.777], [1.178, 20.62, 14.674], [3.959, 19.295, 14.747], [0.55, 23.318, 14.567], [3.529, 21.97, 14.877], [-0.104, 25.981, 14.91], [2.815, 24.707, 14.556], [3.49, 14.556, 16.948], [1.136, 13.216, 16.941], [2.987, 17.261, 16.958], [0.638, 15.908, 16.943], [2.477, 19.968, 16.929], [0.14, 18.625, 16.939], [1.951, 22.689, 16.894], [-0.35, 21.318, 16.964], [1.437, 25.33, 16.923], [-0.901, 23.989, 16.933], [2.081, 15.239, 19.181], [4.935, 13.891, 19.181], [1.562, 17.936, 19.181], [4.416, 16.588, 19.181], [1.043, 20.632, 19.181], [3.897, 19.284, 19.181], [0.524, 23.328, 19.181], [3.378, 21.98, 19.181], [0.005, 26.024, 19.181], [2.859, 24.676, 19.181], [3.508, 14.565, 21.404], [1.173, 13.217, 21.404], [2.989, 17.262, 21.404], [0.654, 15.913, 21.404], [2.47, 19.958, 21.404], [0.135, 18.61, 21.404], [1.951, 22.654, 21.404], [-0.384, 21.306, 21.404], [1.432, 25.35, 21.404], [-0.903, 24.002, 21.404]]}, "structure_relaxed_by_DFT": {"cell_angstrom": [[5.189, 0.0, 0.0], [-2.594, 13.481, 0.0], [0.0, 0.0, 26.904]], "elements": ["Ta", "Ta", "Ta", "N", "N", "N", "N", "N", "N", "N", "N", "N", "Ta", "Ta", "Ta", "Ta", "Ta", "Ta", "Ta", "Ta", "Ta", "N", "N", "N", "N", "N", "N", "N", "N", "N", "Ta", "Ta", "Ta", "Ta", "Ta", "Ta", "Ta", "Ta", "Ta", "N", "N", "N", "N", "N", "N", "N", "N", "N", "Ta", "Ta", "Ta", "Ta", "Ta", "Ta", "Mo", "Mo", "Mo", "Mo", "Mo", "Mo", "Mo", "Mo", "Mo", "Mo", "Mo", "Mo", "Mo", "Mo", "Mo", "Mo", "Mo", "Mo", "Mo", "Mo", "Mo", "Mo", "Mo", "Mo", "Mo", "Mo", "Mo", "Mo", "Mo", "Mo", "Mo", "Mo", "Mo", "Mo", "Mo", "Mo", "Mo", "Mo", "Mo", "Mo"], "positions_angstrom": [[-0.045, 8.941, 12.52], [5.226, 0.01, 12.483], [2.599, 4.544, 12.46], [1.967, 8.978, 12.771], [2.032, 0.029, 12.621], [-0.622, 4.489, 12.618], [1.542, 6.22, 12.628], [-0.98, 10.699, 12.771], [4.259, 1.733, 12.622], [-1.061, 7.206, 12.609], [1.625, 11.769, 12.788], [1.651, 2.809, 12.621], [-0.023, 5.988, 11.3], [2.583, 10.491, 11.384], [2.642, 1.515, 11.314], [2.54, 7.507, 11.322], [0.01, 11.97, 11.354], [0.033, 3.017, 11.317], [-0.011, 8.993, 9.758], [0.007, -0.016, 9.742], [2.592, 4.502, 9.718], [2.023, 9.002, 9.824], [2.044, -0.005, 9.82], [-0.565, 4.491, 9.796], [1.565, 6.263, 9.797], [-1.022, 10.751, 9.834], [4.194, 1.754, 9.804], [-1.033, 7.233, 9.804], [1.577, 11.709, 9.831], [1.593, 2.738, 9.803], [0.0, 5.992, 8.369], [2.594, 10.486, 8.369], [2.594, 1.498, 8.369], [2.594, 7.49, 8.369], [0.0, 11.984, 8.369], [0.0, 2.996, 8.369], [-0.0, 8.988, 6.877], [-0.0, 0.001, 6.877], [2.594, 4.494, 6.877], [2.028, 8.988, 6.921], [2.028, 0.001, 6.921], [-0.566, 4.495, 6.921], [1.58, 6.251, 6.923], [-1.014, 10.745, 6.923], [4.174, 1.757, 6.923], [-1.015, 7.231, 6.92], [1.58, 11.725, 6.92], [1.58, 2.737, 6.92], [0.0, 5.993, 5.5], [2.595, 10.487, 5.5], [2.595, 1.499, 5.5], [2.592, 7.49, 5.5], [-0.002, 11.984, 5.5], [-0.002, 2.997, 5.5], [1.966, 15.266, 14.693], [4.845, 13.889, 14.646], [1.674, 17.939, 14.719], [4.356, 16.512, 14.73], [1.174, 20.625, 14.622], [3.98, 19.296, 14.709], [0.569, 23.301, 14.565], [3.572, 21.959, 14.842], [-0.098, 25.981, 14.878], [2.81, 24.727, 14.544], [3.497, 14.555, 16.918], [1.147, 13.215, 16.91], [2.997, 17.258, 16.924], [0.653, 15.911, 16.91], [2.494, 19.959, 16.905], [0.154, 18.612, 16.9], [1.966, 22.677, 16.864], [-0.333, 21.296, 16.94], [1.447, 25.319, 16.891], [-0.888, 23.971, 16.894], [2.092, 15.235, 19.125], [4.946, 13.887, 19.125], [1.573, 17.931, 19.125], [4.427, 16.583, 19.125], [1.054, 20.628, 19.125], [3.908, 19.279, 19.125], [0.535, 23.324, 19.125], [3.389, 21.976, 19.125], [0.016, 26.02, 19.125], [2.87, 24.672, 19.125], [3.519, 14.561, 21.348], [1.184, 13.213, 21.348], [3.0, 17.257, 21.348], [0.665, 15.909, 21.348], [2.481, 19.954, 21.348], [0.146, 18.605, 21.348], [1.962, 22.65, 21.348], [-0.373, 21.302, 21.348], [1.443, 25.346, 21.348], [-0.892, 23.998, 21.348]]}, "notes_on_the_results": {"warnings": ["The ceramic's top, from which the height is taken, is at its highest N, and 0.22 Å above the bare face's. Of the atoms in its outer 1 Å, 3 of 9 N have risen by 0.20 to 0.22 Å and 1 of 3 Ta has sunk by 0.11 Å. The rest have kept their heights within 0.1 Å."]}, "run_times": ["search of a film's placings with PET-MAD (94 atoms): 48 s on 16 vCPUs (AMD EPYC).", "r²SCAN+rVV10 relaxation of a slab, 5 runs (40 to 94 atoms): 26 to 222 s each on 16 vCPUs (AMD EPYC)."]}